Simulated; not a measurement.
{"formula": "Ca2OsIO6", "space_group": "C2/m", "property": "altermagnetism and spin splitting", "method": {"name": "r²SCAN", "program": "dft", "known_error": "Its classing of a given order agreed with a second analysis for all 137 antiferromagnets in our tests, so it is as sure as the calculated order and structure."}, "notes": ["These values belong to the calculated collinear order, which may well not be the real one, and another order would have others.", "The values leave out spin–orbit coupling.", "The remaining notes are on the crystal's structure and ground state.", "The magnetic orders were compared without spin–orbit coupling, which is strong on Os, and can change which is lowest.", "r²SCAN can choose the wrong magnetic order, or give one to a crystal that really has none."], "caution": "The crystal's structure or ground state is in some doubt; see the notes after the results.", "values": {"is_altermagnet": false, "largest_spin_moment_within_a_sphere_μB": 0.35}, "structure": {"cell": {"a": 7.173, "b": 8.837, "c": 5.359, "beta": 119.28}, "sites": [["Ca", "4g", 0, 0.2229, 0], ["Os", "2c", 0, 0, 0.5], ["I", "2d", 0, 0.5, 0.5], ["O", "4i", 0.1565, 0, 0.2896], ["O", "8j", 0.1778, 0.1493, 0.7437]], "relaxed_in": "r²SCAN", "starting_structure": "a calculated one from the Open Quantum Materials Database"}, "ground_state": {"method": "r²SCAN", "program": "dft", "energy_above_hull_meV_per_atom": 36, "magnetic_order": "antiferromagnetic"}, "notes_on_the_results": {"notes": ["In the calculated order, spins are opposed in all of the Os–Os pairs at 5.36 Å and in half at 5.69 Å. The real crystal's pattern can be another.", "It isn't an altermagnet, since a translation takes one spin's atoms to the other's, which makes the two spins' bands the same at every k-point. None of the orders that were searched is one.", "The remaining notes are on the crystal's structure and ground state.", "The crystal's relaxation began in space group P-1 with 10 atoms in the primitive cell, and ended within 0.03 Å of the higher symmetry of space group C2/m.", "Without a U, the gap in r²SCAN of a compound with moments on an open d shell can be several times too narrow."]}}